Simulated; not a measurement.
{"what": "The least recoil energy that knocks O off a surface, as in sputtering and in the ion step of plasma atomic layer etching", "surface": "bare Ru(10-10), then modified (added O: 4 in the cell, or 4.4 per nm²)", "kick": "It's given to the O atom, along the outward normal.", "series": "Other records change the material, its ending, the modifier, its coverage, the kicked atoms or the angle.", "method": "Born–Oppenheimer molecular dynamics in plane-wave PAW DFT, with r²SCAN in VASP, a cutoff of 400 eV and no dipole correction. It has a shifted 2×2 mesh, Gaussian smearing of 0.2 eV, whose free energy it follows, and the PAW files O and Ru.", "search": "The kicked atoms are given one common velocity, and the rest start still, at 0 K. Velocity Verlet moves them on VASP's forces, with no thermostat and a time step that keeps each move under about 0.1 Å. As bonds stretch, the electrons are solved again from spin-polarised starts, and a lower state is taken. A trial near the threshold then goes back to about where that state became the lower. The energy that it still gains is added to the outward motion of the kicked atoms and their ligands. A trial ends once the leading atom has turned back, or has come clear, with whatever it carries, by 2.5 Å more than the covalent radii's sum and at least 4 Å, or by 0.8 Å less once it's over the whole slab and pulled by under 0.2 eV/Å. One that does neither in 1.6 ps or 700 steps, or that nears the slab's next image, counts as not leaving. One that is clear counts as leaving if it has energy to spare. That is its kinetic energy along the normal, less the binding that remains and the numerical drift of the total energy, of which a hot molecule, or one with atoms that weren't kicked, is charged only its rise's share. The binding comes from the slab and the fragment calculated apart, each neutral and as it stands. Kicks are tried until one that takes it off and one that doesn't lie within 6%. That assumes that a stronger kick never does less, which can fail where the atom runs into others or can take them with it. Where that seemed likely, a weaker kick was tried too.", "limits": "This is one site and one direction, and counts only the first flight. What leaves is taken to be neutral, and the electrons stay in their lowest state that was found. Their total spin is free to change, which a real flight may be too quick for, and would then cost more. There are no vibrations, which would spread the threshold, and no spin–orbit coupling, which would lower it for a heavy open-shell atom. It isn't the ion energy at which sputtering begins, since an ion passes on only part of its energy, and that has to be turned outwards.", "check_against_measurements": "Three thresholds in r²SCAN were checked against electron-beam damage. A threshold's largest part is the energy to free an atom, which was checked by 24 elements' cohesive energies, without zero-point or spin–orbit terms. In r²SCAN those are a mean of 0.36 eV (6%) off, and the differences between elements 0.51 eV (25%), of which 94% have the right sign. The three thresholds meet the marks that were set beforehand, but those differences miss theirs, of 20%, so a comparison between elemental solids is rough. Its bonds to other elements weren't checked.", "slab": "Ru₆₄O₄, over 92 Å². The slab was cut from the bulk crystal, with 8 atomic layers. The lowest 2 are held at the bulk's places. The modified layer is the lowest, in r²SCAN+rVV10 in our DFT code, of those that learned potentials proposed after 9,060 trial structures. A plasma leaves a layer that is less ordered, and often thicker. Its lattice is r²SCAN+rVV10's, from our DFT code. Its free atoms were relaxed in r²SCAN in VASP, to a largest force of 0.04 eV/Å.", "threshold_in_r²SCAN": {"eV": 6.36, "between_eV": [6.185, 6.525], "found": "as the middle of those two kicks, to within 2.7%", "the_O_leaves_just_above_it_as": "O", "ratio_to_the_frozen_removal_energy": 1.06}, "the_kicked_atoms": {"about": "In r²SCAN, before the kick. Bonds are judged by distance, up to 1.25 times the covalent radii's sum, but none is counted between a compound's cations, and only one for an H on a non-metal. Bader's charges scatter by about 0.1 e between like atoms.", "kicked_mass_Da": 16.0, "depth_of_the_O_under_the_highest_atom_Å": 0.0, "bonds_to_the_rest_Å": {"O–Ru": [2.0, 2.0, 2.04]}, "Bader_charges_e": {"the_kicked_O": -0.84, "mean_of_the_atoms_that_hold_it": {"Ru": 0.26}}}, "frozen_removal_energy": {"about": "The energy to take the kicked atoms far away with every atom frozen, theirs and the slab's, as single points on the r²SCAN structure. The slab and the free atoms are each neutral, and each the lowest that a few starting spins led to. The other methods start from r²SCAN's electronic states, and only rVV10 has long-range dispersion. Nothing relaxes, so it's more than a desorption energy.", "eV": {"r²SCAN": 5.97, "r²SCAN+rVV10": 6.09, "PBEsol": 6.67, "RPBE": 5.55}, "the_methods": "agree that it costs energy", "spread_eV": 1.12, "spread_%_of_r²SCAN's": 18.8, "moments_in_r²SCAN_μB": {"free O": 2, "the slab that is left": 0.0}}, "trials_in_r²SCAN": [{"kick_eV": 6.185, "outcome": "the O turned back", "after_fs": 119, "steps_calculated": 60, "highest_rise_Å": 2.56, "gained_by_changes_of_spin_state_eV": 0.41, "drift_of_the_total_energy_%_of_the_kick": -0.7}, {"kick_eV": 6.525, "outcome": "O leaves", "after_fs": 73, "steps_calculated": 44, "highest_rise_Å": 2.86, "kinetic_energy_along_the_normal_eV": 0.28, "binding_that_remains_eV": 0.22, "spare_eV": 0.04, "drift_of_the_total_energy_%_of_the_kick": 0.2}, {"kick_eV": 8.658, "outcome": "O leaves", "after_fs": 37, "steps_calculated": 40, "highest_rise_Å": 2.65, "kinetic_energy_along_the_normal_eV": 2.75, "binding_that_remains_eV": 0.24, "spare_eV": 2.46, "gained_by_changes_of_spin_state_eV": 0.56, "drift_of_the_total_energy_%_of_the_kick": 0.6}], "least_energy_of_a_particle_that_could_give_the_kick": {"about": "By the kinematics of one elastic head-on collision, from the r²SCAN threshold. They hold only for one direct hit from behind the atom, as by an electron that has crossed a thin foil, and aren't thresholds for a plasma's ions.", "an_ion_eV": {"He": 9.93, "Ne": 6.44, "Ar": 7.78, "Kr": 11.8, "Xe": 16.4}, "an_electron_keV": 44.4}, "tests_of_the_method": {"The frozen removal energy in r²SCAN on a shifted 3×4 mesh": {"eV": 5.97, "difference_eV": 0.0, "difference_%": -0.1}}, "structure": {"about": "In Å, with atoms counted from 0.", "cell": [[10.788, 0.0, 0.0], [0.0, 8.504, 0.0], [0.0, 0.0, 22.7]], "symbols": ["Ru", "Ru", "Ru", "Ru", "Ru", "Ru", "Ru", "Ru", "Ru", "Ru", "Ru", "Ru", "Ru", "Ru", "Ru", "Ru", "Ru", "Ru", "Ru", "Ru", "Ru", "Ru", "Ru", "Ru", "Ru", "Ru", "Ru", "Ru", "Ru", "Ru", "Ru", "Ru", "Ru", "Ru", "Ru", "Ru", "Ru", "Ru", "Ru", "Ru", "O", "O", "Ru", "Ru", "Ru", "Ru", "Ru", "Ru", "Ru", "Ru", "Ru", "Ru", "Ru", "Ru", "Ru", "Ru", "Ru", "Ru", "Ru", "Ru", "Ru", "Ru", "Ru", "Ru", "Ru", "Ru", "O", "O"], "positions": [[2.697, 1.063, 2.0], [2.697, 5.315, 2.0], [5.394, 1.063, 2.0], [5.394, 5.315, 2.0], [8.091, 1.063, 2.0], [8.091, 5.315, 2.0], [0.0, 1.063, 2.0], [0.0, 5.315, 2.0], [4.045, 3.189, 2.779], [4.045, 7.441, 2.779], [6.742, 3.189, 2.779], [6.742, 7.441, 2.779], [9.44, 3.189, 2.779], [9.44, 7.441, 2.779], [1.348, 3.189, 2.779], [1.348, 7.441, 2.779], [4.044, 1.067, 4.269], [4.047, 5.311, 4.289], [6.742, 1.06, 4.271], [6.741, 5.32, 4.289], [5.394, 3.18, 5.059], [5.391, 7.447, 5.06], [8.088, 3.186, 5.058], [8.092, 7.451, 5.059], [5.394, 1.062, 6.685], [5.394, 5.316, 6.663], [8.091, 1.061, 6.684], [8.091, 5.312, 6.664], [6.743, 3.211, 7.367], [6.743, 7.462, 7.462], [9.44, 3.169, 7.466], [9.439, 7.419, 7.368], [6.743, 1.148, 8.959], [6.743, 5.336, 8.982], [9.439, 0.981, 8.961], [9.438, 5.294, 8.983], [8.202, 3.215, 9.726], [7.985, 7.413, 9.719], [-0.107, 3.217, 9.723], [0.112, 7.418, 9.722], [-1.35, 8.389, 10.682], [6.746, 2.238, 10.682], [9.438, 1.067, 4.269], [9.441, 5.311, 4.289], [12.136, 1.06, 4.27], [12.135, 5.32, 4.289], [10.788, 3.18, 5.059], [10.785, 7.447, 5.06], [13.482, 3.186, 5.058], [13.486, 7.451, 5.059], [10.788, 1.062, 6.685], [10.788, 5.316, 6.663], [13.485, 1.061, 6.684], [13.485, 5.312, 6.664], [12.137, 3.211, 7.367], [12.137, 7.462, 7.462], [14.835, 3.169, 7.466], [14.833, 7.419, 7.368], [12.137, 1.148, 8.959], [12.137, 5.335, 8.982], [14.833, 0.981, 8.961], [14.833, 5.294, 8.983], [13.596, 3.215, 9.726], [13.379, 7.413, 9.719], [5.287, 3.217, 9.723], [5.506, 7.418, 9.722], [4.044, 8.389, 10.682], [1.352, 2.238, 10.682]], "held_atoms": [0, 1, 2, 3, 4, 5, 6, 7, 8, 9, 10, 11, 12, 13, 14, 15], "kicked_atoms": [40], "direction_of_the_kick": [0, 0, 1], "moves_of_over_0.2_Å_by_the_end_of_the_trial_at_6.525_eV": {"O 40": [-0.04, -0.95, 2.86]}}, "run_times": ["r²SCAN relaxation in VASP (68 atoms): 1,923 s on 32 vCPUs (Intel Xeon).", "single point in VASP (r²SCAN), 6 runs (67 to 68 atoms): 226 to 1,674 s each on 32 vCPUs (AMD EPYC, Intel Xeon).", "single points of a free atom or molecule in VASP, in several spin states (r²SCAN) (1 atoms): 37 s on 16 vCPUs (AMD EPYC).", "a leg of a r²SCAN trajectory in VASP, 15 runs (68 atoms): 3,609 to 10,961 s each on 32 vCPUs (AMD EPYC, Intel Xeon).", "single points in VASP (r²SCAN, r²SCAN+rVV10, PBEsol, RPBE), 2 runs (67 to 68 atoms): 507 to 624 s each on 32 vCPUs (AMD EPYC).", "single points of a free atom or molecule in VASP, in several spin states (r²SCAN, r²SCAN+rVV10, PBEsol, RPBE) (1 atoms): 45 s on 16 vCPUs (AMD EPYC).", "r²SCAN single point in VASP, with Bader's charges by critic2 (68 atoms): 392 s on 32 vCPUs (AMD EPYC)."]}